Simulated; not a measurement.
{"series": "elimination from an adsorbed fragment, as the site's atoms change (reaction: GeH₃* + H* → GeH₂* + H₂(g); crystal: Si; face: (110); cover of the other sites: H; site: two bonded surface atoms)", "what_changes": "the site's atoms", "about": "These values are gathered from the members' own records, and the series may have further members that aren't given here. A pair of members is compared in the methods that have both. The methods disagree on it if two put it in opposite orders, each by more than any stated margin, and it's otherwise too close to tell if one is within that margin. Signs are counted likewise. A percentage is null where the mean size is within the margin. Agreement between methods doesn't show that they're right.", "quantities": [{"quantity": "the barrier from the lowest earlier minimum on the surface to the saddle, in eV", "methods_and_checks": ["Plane-wave PAW DFT on slabs in the DFT code, with no zero-point terms. A learned potential proposed the structures, r²SCAN+rVV10 converged them, and any other method is a single point on those. This sort of step hasn't been checked against measurements. Where 17 of our saddles' energies from the gas were set against experiments, mostly for small molecules on silicon and metals, r²SCAN+rVV10 was off by 0.38 eV on average (70% of their mean size), and too low in 16. On the same structures the error was 0.30 eV (55%) in rev-vdW-DF2, 0.28 eV (51%) in RPBE. RPBE has no dispersion term, so can put a state that dispersion binds, as it does a large adsorbed molecule, far too high. The methods' agreement is therefore also counted without it. A value “on a cluster” is a hybrid's on the slab, corrected to the named method on a cluster that is cut from it, and so isn't independent of that hybrid's."], "members": [{"member": "at two bonded surface atoms (Ge–GeH₃ and Ge–H)", "note": "Its own record lists a doubt.", "r²SCAN+rVV10": 1.99, "CCSD(T) on a cluster": 2.26, "HSE06-D3(BJ)": 1.98, "rev-vdW-DF2": 1.65, "RPBE": 1.75, "ωB97M-V on a cluster": 2.28}, {"member": "at two bonded surface atoms (Si–GeH₃ and Si–H)", "note": "Its own record lists a doubt.", "r²SCAN+rVV10": 2.39, "HSE06-D3(BJ)": 2.36, "rev-vdW-DF2": 2.1, "RPBE": 2.19, "ωB97M-V on a cluster": 2.69}], "agreement": {"margin": 0.03, "all methods but CCSD(T) on a cluster and RPBE and ωB97M-V on a cluster": {"on_each_member's_sign": {"agree": 2, "disagree": 0}, "on_each_pair's_order": {"agree": 1, "disagree": 0}}, "all methods": {"on_each_member's_sign": {"agree": 2, "disagree": 0}, "on_each_pair's_order": {"agree": 1, "disagree": 0}}, "HSE06-D3(BJ) against r²SCAN+rVV10": {"on_each_member's_sign": {"agree": 2, "disagree": 0}, "on_each_pair's_order": {"agree": 1, "disagree": 0}, "mean_difference": -0.02, "mean_absolute_difference_as_percent_of_the_mean_size": 0.9, "mean_absolute_difference_in_changes_between_members_as_percent_of_their_mean_size": 5.0}, "rev-vdW-DF2 against r²SCAN+rVV10": {"on_each_member's_sign": {"agree": 2, "disagree": 0}, "on_each_pair's_order": {"agree": 1, "disagree": 0}, "mean_difference": -0.315, "mean_absolute_difference_as_percent_of_the_mean_size": 14.4, "mean_absolute_difference_in_changes_between_members_as_percent_of_their_mean_size": 12.5}, "RPBE against r²SCAN+rVV10": {"on_each_member's_sign": {"agree": 2, "disagree": 0}, "on_each_pair's_order": {"agree": 1, "disagree": 0}, "mean_difference": -0.22, "mean_absolute_difference_as_percent_of_the_mean_size": 10.0, "mean_absolute_difference_in_changes_between_members_as_percent_of_their_mean_size": 10.0}, "ωB97M-V on a cluster against r²SCAN+rVV10": {"on_each_member's_sign": {"agree": 2, "disagree": 0}, "on_each_pair's_order": {"agree": 1, "disagree": 0}, "mean_difference": 0.295, "mean_absolute_difference_as_percent_of_the_mean_size": 13.5, "mean_absolute_difference_in_changes_between_members_as_percent_of_their_mean_size": 2.5}}}, {"quantity": "the largest rise on the whole way from the reactants to the products, any desorption included, in eV", "methods_and_checks": ["Plane-wave PAW DFT on slabs in the DFT code, with no zero-point terms. A learned potential proposed the structures, r²SCAN+rVV10 converged them, and any other method is a single point on those. This sort of step hasn't been checked against measurements. Where 17 of our saddles' energies from the gas were set against experiments, mostly for small molecules on silicon and metals, r²SCAN+rVV10 was off by 0.38 eV on average (70% of their mean size), and too low in 16. On the same structures the error was 0.30 eV (55%) in rev-vdW-DF2, 0.28 eV (51%) in RPBE. RPBE has no dispersion term, so can put a state that dispersion binds, as it does a large adsorbed molecule, far too high. The methods' agreement is therefore also counted without it. A value “on a cluster” is a hybrid's on the slab, corrected to the named method on a cluster that is cut from it, and so isn't independent of that hybrid's."], "members": [{"member": "at two bonded surface atoms (Ge–GeH₃ and Ge–H)", "note": "Its own record lists a doubt.", "r²SCAN+rVV10": 1.99, "CCSD(T) on a cluster": 2.26, "HSE06-D3(BJ)": 1.98, "rev-vdW-DF2": 1.65, "RPBE": 1.75, "ωB97M-V on a cluster": 2.28}, {"member": "at two bonded surface atoms (Si–GeH₃ and Si–H)", "note": "Its own record lists a doubt.", "r²SCAN+rVV10": 2.39, "HSE06-D3(BJ)": 2.41, "rev-vdW-DF2": 2.1, "RPBE": 2.19, "ωB97M-V on a cluster": 2.69}], "agreement": {"margin": 0.03, "all methods but CCSD(T) on a cluster and RPBE and ωB97M-V on a cluster": {"on_each_member's_sign": {"agree": 2, "disagree": 0}, "on_each_pair's_order": {"agree": 1, "disagree": 0}}, "all methods": {"on_each_member's_sign": {"agree": 2, "disagree": 0}, "on_each_pair's_order": {"agree": 1, "disagree": 0}}, "HSE06-D3(BJ) against r²SCAN+rVV10": {"on_each_member's_sign": {"agree": 2, "disagree": 0}, "on_each_pair's_order": {"agree": 1, "disagree": 0}, "mean_difference": 0.005, "mean_absolute_difference_as_percent_of_the_mean_size": 0.7, "mean_absolute_difference_in_changes_between_members_as_percent_of_their_mean_size": 7.5}, "rev-vdW-DF2 against r²SCAN+rVV10": {"on_each_member's_sign": {"agree": 2, "disagree": 0}, "on_each_pair's_order": {"agree": 1, "disagree": 0}, "mean_difference": -0.315, "mean_absolute_difference_as_percent_of_the_mean_size": 14.4, "mean_absolute_difference_in_changes_between_members_as_percent_of_their_mean_size": 12.5}, "RPBE against r²SCAN+rVV10": {"on_each_member's_sign": {"agree": 2, "disagree": 0}, "on_each_pair's_order": {"agree": 1, "disagree": 0}, "mean_difference": -0.22, "mean_absolute_difference_as_percent_of_the_mean_size": 10.0, "mean_absolute_difference_in_changes_between_members_as_percent_of_their_mean_size": 10.0}, "ωB97M-V on a cluster against r²SCAN+rVV10": {"on_each_member's_sign": {"agree": 2, "disagree": 0}, "on_each_pair's_order": {"agree": 1, "disagree": 0}, "mean_difference": 0.295, "mean_absolute_difference_as_percent_of_the_mean_size": 13.5, "mean_absolute_difference_in_changes_between_members_as_percent_of_their_mean_size": 2.5}}}, {"quantity": "the reaction energy, in eV", "methods_and_checks": ["Plane-wave PAW DFT on slabs in the DFT code, with no zero-point terms. A learned potential proposed the structures, r²SCAN+rVV10 converged them, and any other method is a single point on those. This sort of step hasn't been checked against measurements. Where 17 of our saddles' energies from the gas were set against experiments, mostly for small molecules on silicon and metals, r²SCAN+rVV10 was off by 0.38 eV on average (70% of their mean size), and too low in 16. On the same structures the error was 0.30 eV (55%) in rev-vdW-DF2, 0.28 eV (51%) in RPBE. RPBE has no dispersion term, so can put a state that dispersion binds, as it does a large adsorbed molecule, far too high. The methods' agreement is therefore also counted without it. A value “on a cluster” is a hybrid's on the slab, corrected to the named method on a cluster that is cut from it, and so isn't independent of that hybrid's."], "members": [{"member": "at two bonded surface atoms (Ge–GeH₃ and Ge–H)", "note": "Its own record lists a doubt.", "r²SCAN+rVV10": 1.46, "HSE06-D3(BJ)": 1.54, "rev-vdW-DF2": 1.32, "RPBE": 1.19}, {"member": "at two bonded surface atoms (Si–GeH₃ and Si–H)", "note": "Its own record lists a doubt.", "r²SCAN+rVV10": 1.55, "HSE06-D3(BJ)": 1.63, "rev-vdW-DF2": 1.45, "RPBE": 1.29}], "agreement": {"margin": 0.03, "all methods but RPBE": {"on_each_member's_sign": {"agree": 2, "disagree": 0}, "on_each_pair's_order": {"agree": 1, "disagree": 0}}, "all methods": {"on_each_member's_sign": {"agree": 2, "disagree": 0}, "on_each_pair's_order": {"agree": 1, "disagree": 0}}, "HSE06-D3(BJ) against r²SCAN+rVV10": {"on_each_member's_sign": {"agree": 2, "disagree": 0}, "on_each_pair's_order": {"agree": 1, "disagree": 0}, "mean_difference": 0.08, "mean_absolute_difference_as_percent_of_the_mean_size": 5.3, "mean_absolute_difference_in_changes_between_members_as_percent_of_their_mean_size": 0.0}, "rev-vdW-DF2 against r²SCAN+rVV10": {"on_each_member's_sign": {"agree": 2, "disagree": 0}, "on_each_pair's_order": {"agree": 1, "disagree": 0}, "mean_difference": -0.12, "mean_absolute_difference_as_percent_of_the_mean_size": 8.0, "mean_absolute_difference_in_changes_between_members_as_percent_of_their_mean_size": 44.4}, "RPBE against r²SCAN+rVV10": {"on_each_member's_sign": {"agree": 2, "disagree": 0}, "on_each_pair's_order": {"agree": 1, "disagree": 0}, "mean_difference": -0.265, "mean_absolute_difference_as_percent_of_the_mean_size": 17.6, "mean_absolute_difference_in_changes_between_members_as_percent_of_their_mean_size": 11.1}}}]}